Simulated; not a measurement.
{"formula": "NiS2", "space_group": "Pa-3", "property": "vacancy", "of": {"defect": "S vacancy", "charge": 0}, "method": {"name": "r²SCAN supercell, relaxed in a fixed cell", "program": "dft", "known_error": "In 25 pure metals the vacancy's energy was 0.3 eV from the measured one on average and up to 1.1 eV off, and five vacancies other than O's in compounds with a gap were 0.2 to 1.1 eV too low; no alloy or metallic compound was checked, and of magnetic compounds only two oxides, whose O vacancies were 0.3 and 0.9 eV too high."}, "notes": ["It is in an antiferromagnetic supercell of 96 atoms that repeats every 11.4 Å.", "In the compound the chemical potential of S is at most its element's, and wherever it is lower, the vacancy costs less by as much.", "Only the neutral defect was calculated, though in a crystal with a gap a charged one may cost less.", "The remaining notes are on the crystal's structure and ground state.", "r²SCAN's large moments can open a gap in a chalcogenide or pnictide of Fe, Co or Ni that is really a metal, as FeSe is, though a real gap may also be over twice as wide.", "r²SCAN can choose the wrong magnetic order, or give one to a crystal that really has none."], "structure": {"cell": {"a": 5.695}, "sites": [["Ni", "4a", 0, 0, 0], ["S", "8c", 0.3953, 0.3953, 0.3953]], "relaxed_in": "r²SCAN", "starting_structure": "a measured one from the Crystallography Open Database"}, "values": {"formation_energy_with_its_atom_put_in_its_element_eV": 1.69, "the_same_with_no_atom_moved_eV": 2.11, "element_as": "orthorhombic S₈ (space group Fddd)", "change_of_net_moment_muB": 0.0}, "ground_state": {"method": "r²SCAN", "program": "dft", "energy_above_hull_meV_per_atom": 0, "magnetic_order": "antiferromagnetic"}, "notes_on_the_results": {"notes": ["A magnetic order or a slight distortion makes its S atoms unlike, and this is the cheapest that was calculated.", "Relaxing moves the nearest atoms: 1 S by 0.33 Å inwards; 3 Ni by 0.13 Å outwards.", "The crystal's gap in r²SCAN is 0.55 eV, and the vacancy leaves no level deep in it, and no free electrons or holes.", "A learned potential (PET-OMat) gave DFT its first guesses, and found no other low minimum by pushing the atoms around this vacancy. From the undistorted crystal, DFT reached the same energy. Also relaxed: another S, 0.01 eV higher (its largest move is S's 0.31 Å)."]}, "run_times": {"this_property": ["The learned potential PET-OMat, relaxations of a supercell with a vacancy (95 atoms, 2 defect positions): 41 s on 16 vCPUs (AMD EPYC).", "r²SCAN relaxation in a fixed cell, 5 runs (2×2×2 k-mesh, spin-polarised, 5 steps): from 87 s (96 atoms) to 4.2 min (95 atoms) on 16 vCPUs (Intel Xeon), summing to 13 min.", "r²SCAN single point, 5 runs (spin-polarised): from 20 s (24 atoms, 128 k-points) to 7.4 min (95 atoms, 32 k-points) on 16 vCPUs (Intel Xeon), summing to 13 min.", "r²SCAN single point (24 atoms, 32 k-points, spin-polarised): 40 s on 4 vCPUs (Intel Xeon).", "Together these used 7.1 vCPU-hours.", "Its runs, timed or not, include those on the perfect crystal, but not any shared ones behind its element's energy."]}}